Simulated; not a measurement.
{"material": "Im-3m Cr(111) on C2/m NbTe₂(20-1)", "family": "joints between two conductors", "design": {"substrate": "NbTe2", "film": "Cr", "fit": 1}, "method": "One abrupt interface between two stoichiometric slabs in vacuum, at 0 K, with the film strained to the substrate. Indices are on the axes of each space group's standard setting. Each crystal was relaxed beforehand in r²SCAN+rVV10 in VASP. The learned potential PET-MAD ranked its faces and endings, and with D3 chose the arrangement, and but for magnetic metals and some other magnets set the film's thinning and inner displacements and each slab's far face, which DFT holds as they are. r²SCAN+rVV10 in our DFT code (PAW, 480 eV, dipole correction) relaxed up to 6 Å on each side of the interface, and the same atoms of each slab alone, for up to three pairs of endings. The values are those of the pair with the highest work of separation less the cost of its two cuts, which is the potential's less what the bare slabs gain in DFT.", "check_against_measurements": {"summary": "The works were compared with published values for 30 pairs. The 6 pairs of solid elements, whose values rest on estimated surface energies, were 0.27 J/m² off (root mean square), but the 24 of a metal on a carbide, nitride or boride, mostly measured as liquid drops and then raised by 28% (the median by which the solid metals' calculated surface energies exceed their liquids' measured surface tensions), were 1.3 J/m² too high on average, and their differences hardly beat predicting none (1.15 against 1.26 J/m²). The work functions of 41 faces, nearly all of elements, were 0.31 eV off, and 0.11 eV too low on average. Works between other compounds, and the distance, are unchecked. About a fifth of the library was added after this comparison: most of its magnets, ordered alloys and semimetals, every crystal of over 24 atoms, and those with Pr, Nd or a noble gas.", "properties": {"work of separation": {"bar": "missed, with an error in a change of 1.18 J/m², against a bar of 0.45 and 1.44 for predicting no change", "least_change_taken_as_resolved": "1.45 J/m²"}, "contact potential": {"bar": "missed, with an error in a change of 0.41 eV, against a bar of 0.30 and 0.82 for predicting no change", "least_change_taken_as_resolved": "0.45 eV"}}}, "warnings": ["r²SCAN makes chromium's moments several times too large, and its real order is a spin-density wave, so these values needn't be real chromium's.", "Chromium's calculated lattice constant is 2.3% over the measured one, so the strains aren't real chromium's.", "Nothing tests how far the two crystals would react in time, or whether this interface could be grown. Other faces, endings or oxygen contents can give very different values."], "caution": "Some of these results are doubtful; see the notes after them.", "substrate": {"formula": "NbTe2", "space_group": "C2/m", "lattice_lengths_A": [14.805, 3.678, 9.427], "face": "(20-1)", "cells_in_the_ending": 1, "outer_planes_before_relaxing": "Te₂, Te at 0.6 Å, Nb₃ at 2.0 Å", "on_the_relaxed_bare_face": "each element's outermost atom lies at a depth of 0.0 Å for Te and 1.9 Å for Nb", "bare_work_function_eV": 5.02}, "film": {"formula": "Cr", "space_group": "Im-3m", "lattice_lengths_A": [2.951, 2.951, 2.951], "face": "(111)", "cells_in_the_ending": 1, "outer_planes_before_relaxing": "Cr, Cr at 0.9 Å, Cr at 1.7 Å, Cr at 2.6 Å", "space_group_note": "The group is that without the spins. The cell was relaxed in a magnetic order of lower symmetry.", "note": "The lattice lengths are the unstrained crystal's, and the bare levels the strained film's.", "bare_work_function_eV": 3.79}, "fit": "7 cells of Cr(111) on 3 of NbTe₂(20-1), with [12-3] along [010], in 107.4 Å² and 152 atoms; the film is strained by +1.8% and −0.1% in the plane and −1.0% along its normal", "values": {"work_of_separation_J_per_m2": 1.65, "shortest_distance_across_A": 2.56, "contact_potential_eV": -1.23}, "standard_errors": {}, "definitions": {"work_of_separation_J_per_m2": "The energy to part the interface into two relaxed slabs, with the film still strained.", "shortest_distance_across_A": "The shortest distance between an atom of the substrate and one of the film.", "contact_potential_eV": "The film's work function less the substrate's, on the bare faces that join."}, "search": ["the learned potential PET-MAD, with D3's dispersion, relaxed 32 placings, and has a work of separation of 2.31 J/m² for this one", "NbTe₂ ends, before relaxing and in one cell of its face, in Te₂, Te at 0.6 Å, Nb₃ at 2.0 Å", "Cr ends, before relaxing and in one cell of its face, in Cr, Cr at 0.9 Å, Cr at 1.7 Å, Cr at 2.6 Å", "the potential has no spin, and was given V in place of Cr", "in the search, magnetic Cr kept its bulk's structure throughout"], "other_endings": [], "bonding": "shortest distance across 2.56 Å (Cr–Te, the film's atom first); contacts within 1.17 times their covalent radii and 0.7 Å of both atoms' shortest: Cr–Te 25.1 per nm² at 2.56–3.20 Å", "magnetism": ["bulk Cr is antiferromagnetic, with 2.7 µB on Cr, which came lowest from 3 collinear starts in VASP's r²SCAN before it was relaxed, by 293 meV for each magnetic atom; longer and non-collinear orders weren't tried, and the real crystal's may differ", "in our DFT code's spheres, which differ from VASP's, its magnetic atoms nearest the interface have 2.8 to 3.1 µB on Cr, against 3.0 to 3.2 µB on Cr at the bare face; inside the slab they have 2.5 µB on Cr", "Cr's cells are counted as magnetic ones, and its slab's moments needn't cancel", "with spins started as in the bulk, the joined cell has 0.1 µB, and its parts −6.8"], "moments_of_the_structures_atoms_bohr_magnetons": [0.0, -0.0, -0.0, 0.0, 0.0, -0.0, -0.0, 0.0, 0.0, 0.0, -0.01, -0.01, 0.1, 0.02, 0.02, -0.01, -0.01, -0.01, 0.0, -0.0, -0.0, 0.0, -0.01, 0.0, -0.0, -0.0, -0.0, -0.01, -0.01, 0.0, -0.21, 0.06, -0.0, 0.01, -0.05, -0.01, 0.0, -0.0, -0.0, 0.0, -0.01, 0.0, -0.01, -0.0, -0.0, -0.01, -0.01, -0.01, 0.1, 0.06, 0.05, -0.04, -0.01, -0.01, -3.27, 3.07, -2.58, 2.63, -2.5, 2.54, -2.51, 2.53, -2.51, 2.45, -2.48, 2.58, -2.81, 2.99, -3.27, 3.07, -2.58, 2.63, -2.5, 2.54, -2.51, 2.54, -2.53, 2.51, -2.57, 2.58, -2.97, 2.95, -3.27, 3.07, -2.57, 2.63, -2.5, 2.53, -2.52, 2.53, -2.49, 2.54, -2.56, 2.56, -2.96, 3.01, -3.27, 3.07, -2.58, 2.63, -2.5, 2.54, -2.5, 2.53, -2.52, 2.42, -2.56, 2.58, -2.76, 2.9, -3.27, 3.07, -2.58, 2.63, -2.5, 2.53, -2.51, 2.53, -2.49, 2.46, -2.51, 2.51, -2.89, 2.88, -3.27, 3.07, -2.58, 2.63, -2.5, 2.53, -2.5, 2.52, -2.53, 2.39, -2.55, 2.59, -2.68, 2.9, -3.27, 3.07, -2.57, 2.63, -2.5, 2.54, -2.52, 2.55, -2.55, 2.5, -2.58, 2.65, -3.04, 3.1], "structure": {"cell_A": [[-11.035, 0.0, 0.0], [-5.517, -9.736, 0.0], [0.0, 0.0, 38.4]], "symbols": "Te Te Te Nb Nb Nb Te Te Te Te Te Te Nb Nb Nb Te Te Te Te Te Te Nb Nb Nb Te Te Te Te Te Te Nb Nb Nb Te Te Te Te Te Te Nb Nb Nb Te Te Te Te Te Te Nb Nb Nb Te Te Te Cr Cr Cr Cr Cr Cr Cr Cr Cr Cr Cr Cr Cr Cr Cr Cr Cr Cr Cr Cr Cr Cr Cr Cr Cr Cr Cr Cr Cr Cr Cr Cr Cr Cr Cr Cr Cr Cr Cr Cr Cr Cr Cr Cr Cr Cr Cr Cr Cr Cr Cr Cr Cr Cr Cr Cr Cr Cr Cr Cr Cr Cr Cr Cr Cr Cr Cr Cr Cr Cr Cr Cr Cr Cr Cr Cr Cr Cr Cr Cr Cr Cr Cr Cr Cr Cr Cr Cr Cr Cr Cr Cr Cr Cr Cr Cr Cr Cr", "substrate_atoms": 54, "positions_from_the_learned_potential_A": [[-9.2, -1.14, 7.49], [-11.04, -4.24, 7.53], [-9.2, -7.59, 8.02], [-11.03, -0.47, 9.41], [-9.2, -3.24, 9.46], [-11.04, -6.01, 9.53], [-11.04, -8.62, 10.88], [-11.04, -2.27, 11.37], [-9.2, -5.33, 11.43], [-9.28, -7.67, 14.28], [-9.18, -0.87, 14.28], [-11.05, -4.06, 14.71], [-11.07, -6.6, 16.02], [-12.85, -9.72, 16.11], [-9.31, -2.54, 16.45], [-9.62, -4.9, 18.06], [-10.43, -8.34, 17.99], [-11.31, -1.67, 18.21], [-5.52, -1.14, 7.49], [-7.36, -4.24, 7.53], [-5.52, -7.59, 8.02], [-7.35, -0.47, 9.41], [-5.52, -3.24, 9.46], [-7.36, -6.01, 9.53], [-7.36, -8.62, 10.88], [-7.36, -2.27, 11.37], [-5.52, -5.33, 11.43], [-5.89, -7.36, 14.71], [-5.59, -1.05, 14.18], [-7.64, -4.38, 15.03], [-8.11, -6.89, 16.68], [-3.82, -0.21, 16.04], [-5.71, -2.8, 16.25], [-5.73, -5.55, 17.88], [-7.17, -8.46, 18.87], [-7.33, -1.9, 18.25], [-1.84, -1.14, 7.49], [-3.68, -4.24, 7.53], [-12.88, -7.59, 8.02], [-3.68, -0.47, 9.41], [-1.85, -3.24, 9.46], [-3.68, -6.01, 9.53], [-14.72, -8.62, 10.88], [-3.68, -2.27, 11.37], [-12.88, -5.33, 11.43], [-12.86, -7.61, 14.13], [-1.72, -0.74, 14.28], [-3.79, -4.25, 14.75], [-14.6, -6.86, 16.05], [-16.27, -9.57, 16.22], [-1.89, -2.58, 16.2], [-13.03, -5.12, 17.39], [-14.11, -8.46, 18.16], [-3.85, -2.25, 18.14], [-10.31, -4.74, 30.91], [-12.68, -5.2, 30.06], [-11.1, -7.05, 29.22], [-10.31, -4.74, 28.38], [-12.68, -5.2, 27.53], [-11.1, -7.05, 26.69], [-10.31, -4.74, 25.85], [-12.68, -5.2, 25.0], [-11.1, -7.05, 24.16], [-10.31, -4.74, 23.32], [-12.68, -5.2, 22.47], [-11.1, -7.05, 21.63], [-10.31, -4.74, 20.79], [-12.68, -5.2, 19.94], [-9.53, -8.91, 30.91], [-11.89, -9.37, 30.06], [-4.8, -1.49, 29.22], [-9.53, -8.91, 28.38], [-11.89, -9.37, 27.53], [-4.8, -1.49, 26.69], [-9.53, -8.91, 25.85], [-11.89, -9.37, 25.0], [-4.8, -1.49, 24.16], [-9.53, -8.91, 23.32], [-11.89, -9.37, 22.47], [-4.8, -1.49, 21.63], [-9.53, -8.91, 20.79], [-11.89, -9.37, 19.94], [-6.37, -6.13, 30.91], [-8.74, -6.59, 30.06], [-7.16, -8.44, 29.22], [-6.37, -6.13, 28.38], [-8.74, -6.59, 27.53], [-7.16, -8.44, 26.69], [-6.37, -6.13, 25.85], [-8.74, -6.59, 25.0], [-7.16, -8.44, 24.16], [-6.37, -6.13, 23.32], [-8.74, -6.59, 22.47], [-7.16, -8.44, 21.63], [-6.37, -6.13, 20.79], [-8.74, -6.59, 19.94], [-11.1, -0.56, 30.91], [-2.43, -1.03, 30.06], [-11.89, -2.88, 29.22], [-11.1, -0.56, 28.38], [-2.43, -1.03, 27.53], [-11.89, -2.88, 26.69], [-11.1, -0.56, 25.85], [-2.43, -1.03, 25.0], [-11.89, -2.88, 24.16], [-11.1, -0.56, 23.32], [-2.43, -1.03, 22.47], [-11.89, -2.88, 21.63], [-11.1, -0.56, 20.79], [-2.43, -1.03, 19.94], [-13.47, -7.52, 30.91], [-4.8, -7.98, 30.06], [-8.74, -0.1, 29.22], [-13.47, -7.52, 28.38], [-4.8, -7.98, 27.53], [-8.74, -0.1, 26.69], [-13.47, -7.52, 25.85], [-4.8, -7.98, 25.0], [-8.74, -0.1, 24.16], [-13.47, -7.52, 23.32], [-4.8, -7.98, 22.47], [-8.74, -0.1, 21.63], [-13.47, -7.52, 20.79], [-4.8, -7.98, 19.94], [-7.16, -1.95, 30.91], [-9.53, -2.42, 30.06], [-7.95, -4.27, 29.22], [-7.16, -1.95, 28.38], [-9.53, -2.42, 27.53], [-7.95, -4.27, 26.69], [-7.16, -1.95, 25.85], [-9.53, -2.42, 25.0], [-7.95, -4.27, 24.16], [-7.16, -1.95, 23.32], [-9.53, -2.42, 22.47], [-7.95, -4.27, 21.63], [-7.16, -1.95, 20.79], [-9.53, -2.42, 19.94], [-3.22, -3.34, 30.91], [-5.59, -3.81, 30.06], [-4.01, -5.66, 29.22], [-3.22, -3.34, 28.38], [-5.59, -3.81, 27.53], [-4.01, -5.66, 26.69], [-3.22, -3.34, 25.85], [-5.59, -3.81, 25.0], [-4.01, -5.66, 24.16], [-3.22, -3.34, 23.32], [-5.59, -3.81, 22.47], [-4.01, -5.66, 21.63], [-3.22, -3.34, 20.79], [-5.59, -3.81, 19.94]], "relaxed_positions_A": [[-9.2, -1.14, 7.49], [-11.04, -4.24, 7.53], [-9.2, -7.59, 8.02], [-11.03, -0.47, 9.41], [-9.2, -3.24, 9.46], [-11.04, -6.01, 9.53], [-11.04, -8.62, 10.88], [-11.04, -2.27, 11.37], [-9.2, -5.33, 11.43], [-9.25, -7.63, 14.28], [-9.15, -0.82, 14.32], [-11.02, -4.07, 14.74], [-11.04, -6.62, 16.08], [-12.76, -9.72, 16.22], [-9.28, -2.5, 16.44], [-9.59, -4.99, 18.03], [-10.65, -8.47, 18.03], [-11.24, -1.71, 18.31], [-5.52, -1.14, 7.49], [-7.36, -4.24, 7.53], [-5.52, -7.59, 8.02], [-7.35, -0.47, 9.41], [-5.52, -3.24, 9.46], [-7.36, -6.01, 9.53], [-7.36, -8.62, 10.88], [-7.36, -2.27, 11.37], [-5.52, -5.33, 11.43], [-5.77, -7.37, 14.64], [-5.55, -0.99, 14.18], [-7.55, -4.25, 14.93], [-7.94, -6.69, 16.47], [-3.78, -0.21, 16.09], [-5.58, -2.73, 16.25], [-5.64, -5.43, 17.7], [-7.19, -8.39, 18.58], [-7.3, -1.96, 18.31], [-1.84, -1.14, 7.49], [-3.68, -4.24, 7.53], [-12.88, -7.59, 8.02], [-3.68, -0.47, 9.41], [-1.85, -3.24, 9.46], [-3.68, -6.01, 9.53], [-14.72, -8.62, 10.88], [-3.68, -2.27, 11.37], [-12.88, -5.33, 11.43], [-12.79, -7.62, 14.13], [-1.73, -0.75, 14.29], [-3.7, -4.21, 14.71], [-14.52, -6.81, 16.0], [-16.35, -9.64, 16.27], [-1.86, -2.57, 16.26], [-13.01, -5.13, 17.5], [-14.29, -8.4, 18.14], [-3.77, -2.23, 18.22], [-10.33, -4.84, 30.97], [-12.7, -5.3, 30.13], [-11.12, -7.16, 29.28], [-10.33, -4.84, 28.44], [-12.7, -5.3, 27.6], [-11.12, -7.16, 26.75], [-10.33, -4.84, 25.91], [-12.7, -5.3, 25.06], [-11.12, -7.15, 24.2], [-10.32, -4.84, 23.37], [-12.7, -5.3, 22.52], [-11.15, -7.16, 21.67], [-10.29, -4.85, 20.86], [-12.59, -5.37, 20.05], [-9.54, -9.01, 30.97], [-11.91, -9.47, 30.13], [-4.82, -1.59, 29.28], [-9.54, -9.01, 28.44], [-11.91, -9.47, 27.6], [-4.82, -1.59, 26.75], [-9.54, -9.01, 25.91], [-11.91, -9.47, 25.06], [-4.81, -1.59, 24.2], [-9.55, -9.0, 23.36], [-11.93, -9.47, 22.51], [-4.82, -1.55, 21.65], [-9.59, -8.98, 20.83], [-12.12, -9.48, 19.97], [-6.39, -6.23, 30.97], [-8.76, -6.69, 30.13], [-7.18, -8.55, 29.28], [-6.39, -6.23, 28.44], [-8.76, -6.69, 27.6], [-7.18, -8.55, 26.75], [-6.39, -6.23, 25.91], [-8.75, -6.69, 25.06], [-7.19, -8.54, 24.21], [-6.38, -6.22, 23.34], [-8.74, -6.68, 22.5], [-7.2, -8.53, 21.71], [-6.39, -6.22, 20.72], [-8.8, -6.71, 19.94], [-11.12, -0.67, 30.97], [-2.45, -1.13, 30.13], [-11.91, -2.98, 29.28], [-11.12, -0.67, 28.44], [-2.45, -1.13, 27.6], [-11.91, -2.98, 26.75], [-11.12, -0.67, 25.91], [-2.45, -1.12, 25.06], [-11.91, -2.98, 24.2], [-11.12, -0.67, 23.39], [-2.45, -1.11, 22.52], [-11.88, -2.99, 21.67], [-11.09, -0.7, 20.92], [-2.35, -0.99, 20.01], [-13.49, -7.62, 30.97], [-4.82, -8.08, 30.13], [-8.76, -0.2, 29.28], [-13.49, -7.62, 28.44], [-4.82, -8.08, 27.6], [-8.76, -0.2, 26.75], [-13.49, -7.62, 25.91], [-4.82, -8.08, 25.06], [-8.76, -0.2, 24.21], [-13.5, -7.61, 23.37], [-4.83, -8.08, 22.53], [-8.79, -0.23, 21.71], [-13.54, -7.63, 20.86], [-4.94, -8.21, 20.06], [-7.18, -2.06, 30.97], [-9.54, -2.52, 30.13], [-7.97, -4.37, 29.28], [-7.18, -2.06, 28.44], [-9.54, -2.52, 27.6], [-7.97, -4.37, 26.75], [-7.18, -2.06, 25.91], [-9.54, -2.52, 25.06], [-7.95, -4.38, 24.2], [-7.17, -2.06, 23.39], [-9.53, -2.55, 22.53], [-7.92, -4.38, 21.66], [-7.18, -2.05, 20.94], [-9.44, -2.66, 19.97], [-3.24, -3.45, 30.97], [-5.6, -3.91, 30.13], [-4.03, -5.76, 29.28], [-3.24, -3.45, 28.44], [-5.6, -3.91, 27.6], [-4.03, -5.76, 26.75], [-3.24, -3.45, 25.91], [-5.6, -3.91, 25.05], [-4.03, -5.76, 24.19], [-3.24, -3.44, 23.34], [-5.59, -3.91, 22.47], [-4.03, -5.74, 21.6], [-3.2, -3.42, 20.82], [-5.58, -3.8, 19.88]], "largest_force_eV_per_A": 0.178}, "notes_on_the_results": {"warnings": ["Relaxation hadn't settled in the joined cell (0.18 eV/Å)."]}, "run_times": ["structure search with the learned potential PET-MAD and D3 (152 atoms): 223 s on 16 vCPUs (AMD EPYC).", "r²SCAN+rVV10 relaxation of a slab in our DFT code, 5 runs (54 to 152 atoms): 126 to 6,094 s each on 16 vCPUs (AMD EPYC, Intel Xeon).", "r²SCAN+rVV10 single point of a slab in our DFT code, 3 runs (54 to 152 atoms): 38 to 1,786 s each on 16 vCPUs (Intel Xeon)."]}